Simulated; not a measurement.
{"formula": "Ba5Se4S", "space_group": "Immm", "property": "point defect", "of": {"defect": "S vacancy"}, "method": {"name": "DD-RSH-CAM supercell at one k-point, with the atoms held where r²SCAN+rVV10 left them after a search in PBEsol, and corrected for its size", "program": "VASP 6.6.1, with our DFT code for the band gap and the permittivities, and pydefect 0.10.1 for the correction", "known_error": "Seven anion vacancies' levels were 0.2 eV from measured ones on average."}, "notes": ["Charges from +2 to 0 were calculated, in a supercell of 50 atoms whose images lie 11.4 Å apart. There, at one mean-value k-point, away from Γ, VASP relaxed five defect structures with PBEsol, and then, with r²SCAN+rVV10, the best at each charge that the defect held. A relaxation stops, often at its first step in the second functional, once it is predicted to gain under 4 meV more in the first or 8 meV in the second, and that gain is counted. One that runs out of steps may have up to 50 meV left. The size correction (after Kumagai and Oba) uses a static permittivity of 12.1 to 12.5 by axis.", "The remaining notes are on the crystal's structure and ground state.", "The gap in r²SCAN+rVV10 is typically 20 to 30% too narrow, by our tests."], "caution": "Some of these results are doubtful; see the notes after them.", "values": {"host_band_gap_eV": 3.49, "stable_charges": [2, 1, 0], "further_charges_may_be_stable": true, "transition_levels": [{"charges": "+2/+1", "above_valence_band_eV": 2.16, "below_conduction_band_eV": 1.32}, {"charges": "+1/0", "above_valence_band_eV": 3.23, "below_conduction_band_eV": 0.26}]}, "structure": {"cell": {"a": 4.64, "b": 6.57, "c": 23.216}, "sites": [["Ba", "2a", 0, 0, 0], ["Ba", "4i", 0, 0, 0.2007], ["Ba", "4i", 0, 0, 0.4036], ["Se", "4j", 0.5, 0, 0.0996], ["Se", "4j", 0.5, 0, 0.3016], ["S", "2d", 0.5, 0, 0.5]], "relaxed_in": "r²SCAN+rVV10", "starting_structure": "a calculated one from the Alexandria database"}, "ground_state": {"method": "r²SCAN+rVV10", "program": "our DFT code", "energy_above_hull_meV_per_atom": 4, "magnetic_order": "none"}, "notes_on_the_results": {"notes": ["VASP then ran DD-RSH-CAM on three of the defect's structures and on the perfect cell, with the atoms held. Those are the states that were stable in r²SCAN or might become so, and the hybrid hasn't tested any other charge. The valence-band top is the perfect cell's highest level, moved by r²SCAN's step from its k-point to the true top, and the gap of 3.5 eV is DD-RSH-CAM's by our DFT code. DD-RSH-CAM's share of exact exchange falls from 100% at short range to 21% at long range, which is the inverse of the crystal's electronic permittivity, and is half way between at 0.4 Å.", "As the Fermi level rises through the gap, the defect's charge goes from +2 to +1, then 0. (+2/+1) lies 2.16 eV above the valence-band top and 1.32 eV below the conduction-band bottom. (+1/0) lies 3.23 eV above the valence-band top and 0.26 eV below the conduction-band bottom. No negative state was found to be stable in the gap.", "Counting from the valence-band top, the study from r²SCAN+rVV10's energies, in HSE06's gap of 2.8 eV, has (+2/+1) at 1.56 eV; (+1/0) at 2.77 eV. That puts (+2/+1) 1.28 eV and (+1/0) 0.07 eV below HSE06's conduction-band bottom.", "At a charge of +2, its 6 nearest Ba (at first 3.22 to 3.28 Å away) move about 0.25 Å outwards. At a charge of +1, with one unpaired electron and 78% of the atoms' spin on six Ba, its 6 nearest Ba (at first 3.22 to 3.28 Å away) move about 0.1 Å outwards. At a charge of 0, its 6 nearest Ba (at first 3.22 to 3.28 Å away) move about 0.05 Å outwards.", "No run was made at a negative charge, since the search stops where PBEsol shows no level of the defect's own for more electrons, so such a state isn't ruled out."]}, "run_times": {"this_property": ["Our DFT code, r²SCAN DFPT permittivity and Born charges with their ground state (10 atoms, 40 k-points, further k-points of its own for the field's response): 21 s on 16 vCPUs (AMD EPYC).", "Our DFT code, RPA@r²SCAN dielectric matrix at one q-point with its ground state (10 atoms, 4 k-points, 1,476 empty bands, 150 eV screening cutoff): 65 s on 16 vCPUs (Intel Xeon).", "Our DFT code, DD-RSH-CAM single point (10 atoms, 25 k-points): 52 s on 16 vCPUs (Intel Xeon).", "Our DFT code, DD-RSH-CAM's screened stand-in single point with band energies (10 atoms, 25 k-points, bands at 4 k-points): 2.1 min on 16 vCPUs (Intel Xeon).", "Our DFT code, r²SCAN single point, 2 runs (10 atoms): 9 s (25 k-points) and 16 s (120 k-points) on 4 vCPUs (AMD EPYC).", "Our DFT code, r²SCAN single point with band energies, 2 runs (10 atoms, 25 k-points): 10 s (bands at 13 k-points) and 20 s (bands at 59 k-points) on 4 vCPUs (AMD EPYC).", "Our DFT code, HSE06 single point with band energies (10 atoms, 25 k-points, bands at 4 k-points): 1.9 min on 16 vCPUs (Intel Xeon).", "Our DFT code, r²SCAN single point with band energies (10 atoms, 64 k-points, bands at 4 k-points): 31 s on 4 vCPUs (Intel Xeon).", "Our DFT code, r²SCAN DFPT Γ-point phonons, permittivity and Born charges with their ground state (10 atoms, 40 k-points, further k-points of its own for the field's response): 61 s on 16 vCPUs (Intel Xeon).", "pydefect, finite-size charge corrections, 7 runs: 2 to 3 s each on 4 vCPUs, summing to 15 s.", "Its runs, timed or not, include those on the perfect crystal, and the semilocal search for the defect's structures."]}}